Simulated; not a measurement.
{"formula": "Tl3ScSb2S6", "space_group": "C2/m", "property": "Bader charges", "method": {"name": "r²SCAN+rVV10, with Bader's analysis of the density", "program": "our DFT code", "known_error": "In our tests on over 100 crystals, our DFT code's and VASP's mean charges of an element differed by 0.01 e in the median, and by about 0.3 e at most, in perchlorates, where our DFT code's match a calculation with all the electrons."}, "notes": ["A Bader charge is not an oxidation state: in a salt it's usually smaller, and in an alloy it also counts how the atoms share the space.", "Our own script averages the atoms' charges, and gives any maximum of the density on a bond between two like atoms of a non-metal or metalloid to those atoms.", "The values leave out spin–orbit coupling.", "The remaining notes are on the crystal's structure and ground state.", "Without spin–orbit coupling, a narrow gap in r²SCAN+rVV10 of a compound of Sb, Te, Hg or Tl can be too wide as well as too narrow.", "With spin–orbit coupling a gap in r²SCAN+rVV10 is usually too narrow, so it needn't be nearer the real one than the gap without."], "values": {"mean_charges_e": {"Tl": 0.6, "Sc": 1.85, "Sb": 1.31, "S": -1.04}, "mean_basin_volumes_Å3": {"Tl": 28.6, "Sc": 10.5, "Sb": 19.8, "S": 26.6}}, "structure": {"cell": {"a": 6.817, "b": 11.788, "c": 7.696, "beta": 107.11}, "sites": [["Tl", "2a", 0, 0, 0], ["Tl", "4g", 0, 0.3313, 0], ["Sc", "2d", 0, 0.5, 0.5], ["Sb", "4h", 0, 0.1668, 0.5], ["S", "4i", 0.2481, 0, 0.7005], ["S", "8j", 0.225, 0.3404, 0.6974]], "relaxed_in": "r²SCAN+rVV10", "starting_structure": "a calculated one from the Alexandria database"}, "ground_state": {"method": "r²SCAN+rVV10", "program": "our DFT code", "energy_above_hull_meV_per_atom": 25, "magnetic_order": "none"}, "run_times": {"this_property": ["Our DFT code, r²SCAN+rVV10 single point with Bader charges (12 atoms, 160 k-points): 21 s on 16 vCPUs (Intel Xeon)."]}}